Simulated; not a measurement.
{"formula": "BaHo2ZnO5", "space_group": "Pnma", "property": "electronic permittivity and Born charges", "method": {"name": "HSE06 perturbation theory, with the ions held, on the structure from r²SCAN", "program": "our DFT code", "known_error": "In our tests of HSE06 on 19 crystals without moments, the electronic permittivity was typically 2% from the measured one, and at worst 35% too low, but no tested crystal had 4f in the core."}, "notes": ["The indices and the reflectance, at normal incidence, hold well below the gap and above the vibrations, and the polarisability is by Clausius and Mossotti's relation. A single permittivity is a mean over directions, and the single index and the reflectance follow from the mean electronic permittivity. The principal indices are listed lowest first, and the birefringence is their spread.", "Tensors have x along a and y in the plane of a and b, and a Born tensor is that of the atom at its site's listed position, with a row for each direction of the field. An element's sites are numbered in the structure's order.", "The structure's stability wasn't tested in HSE06.", "The remaining notes are on the crystal's structure and ground state.", "Ho is calculated as trivalent, with its 4f electrons held in the core, so their moment and levels are left out. Its PAW file is pslibrary's, regenerated with an added f projector that was set by agreement with VASP.", "The gap in r²SCAN is usually too narrow, but the 4f levels that are left out, above all Pr's and Tb's, can really lie inside a wide gap, and make the real one narrower still."], "caution": "Some of these results are doubtful; see the notes after them.", "structure": {"cell": {"a": 12.267, "b": 5.682, "c": 7.028}, "sites": [["Ba", "4c", 0.1005, 0.25, 0.0775], ["Ho", "4c", 0.2079, 0.25, 0.6205], ["Ho", "4c", 0.4255, 0.25, 0.9006], ["Zn", "4c", 0.3492, 0.25, 0.309], ["O", "4c", 0.3988, 0.25, 0.5758], ["O", "8d", 0.0658, 0.5021, 0.6651], ["O", "8d", 0.2247, 0.0008, 0.3594]], "relaxed_in": "r²SCAN", "starting_structure": "a measured one from the Crystallography Open Database"}, "values": {"electronic_permittivity": 4.0, "refractive_index": 2.0, "principal_refractive_indices": [1.99, 2.0, 2.007], "birefringence": 0.017, "reflectance_below_the_gap": 0.111, "electronic_polarisability_Å3_per_formula_unit": 14.6, "electronic_permittivity_tensor": [[4.03, 0, 0], [0, 4.0, 0], [0, 0, 3.96]], "born_charges_e": [{"site": "Ba", "mean": 2.77, "tensor": [[2.85, 0, 0.13], [0, 2.89, 0], [0.1, 0, 2.58]]}, {"site": "Ho1", "mean": 3.67, "tensor": [[3.61, 0, -0.09], [0, 3.68, 0], [-0.09, 0, 3.72]]}, {"site": "Ho2", "mean": 3.78, "tensor": [[3.92, 0, 0.01], [0, 3.65, 0], [0.09, 0, 3.76]]}, {"site": "Zn", "mean": 2.09, "tensor": [[2.04, 0, -0.3], [0, 2.33, 0], [-0.28, 0, 1.92]]}, {"site": "O1", "mean": -2.48, "tensor": [[-2.55, 0, -0.04], [0, -2.08, 0], [-0.02, 0, -2.8]]}, {"site": "O2", "mean": -2.43, "tensor": [[-2.56, -0.12, -0.15], [-0.16, -2.59, -0.03], [-0.08, 0.01, -2.13]]}, {"site": "O3", "mean": -2.49, "tensor": [[-2.37, -0.27, 0.15], [-0.26, -2.65, -0.43], [0.16, -0.4, -2.46]]}]}, "ground_state": {"method": "r²SCAN", "program": "our DFT code", "energy_above_hull_meV_per_atom": 0, "magnetic_order_without_4f_moments": "none"}, "notes_on_the_results": {"notes": ["The field's k-mesh was a little too coarse. So HSE06's response is corrected by two thirds of the change that r²SCAN shows from that mesh to a converged one, since HSE06's electronic permittivity changed by about that share in our tests. Uncorrected, the mean electronic permittivity is 3.96."]}, "run_times": {"this_property": ["Our DFT code, HSE06 single point (36 atoms, 6 k-points): 1.9 min on 16 vCPUs (Intel Xeon).", "Our DFT code, HSE06 DFPT permittivity and Born charges with their ground state (36 atoms, 6 k-points): 20 min on 16 vCPUs (Intel Xeon).", "Our DFT code, r²SCAN DFPT permittivity and Born charges with their ground state, 2 runs (36 atoms): 2.0 min (6 k-points) and 3.5 min (24 k-points, 96-point k-mesh for the field's response in a reduced basis) on 16 vCPUs.", "Together these used 7.3 vCPU-hours."]}}